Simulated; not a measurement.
{"formula": "Zr2FeCu", "space_group": "P4/mmm", "property": "magnetic ground state among collinear orders", "method": {"name": "r²SCAN", "program": "dft", "known_error": "On metals of V to Ni other than oxides and halides in our tests, it told rightly whether a magnet has a net moment or is an antiferromagnet in 82 of 96, made strong magnets' net moments 14% too large on average, and gave moments to 13 of 22 that have no magnetic order. Its competing phases and elements may have used any of our builds. Put on one zero, their energies agreed within 0.13 meV per atom in nine of ten, but about one magnetic run in fifty ended in another state."}, "notes": ["The moments are spins alone, and a site's is that within a sphere whose radius is about 0.4 of its atom's shortest bond.", "Moments that are too large can reverse the polarisation's sign, as they do in iron.", "r²SCAN puts the magnetic metals Cr, Fe and Co too low in energy beside many of their compounds, so one that has been made can seem unstable, most of all where that element is among its competing phases.", "In our tests r²SCAN made most magnetic metals' net moments too large, a few by over half. A weak moment can be several times too large, and even a large one may not be real."], "caution": "Some of these results are doubtful; see the notes after them.", "structure": {"cell": {"a": 4.559, "c": 3.265}, "sites": [["Zr", "2e", 0, 0.5, 0.5], ["Fe", "1a", 0, 0, 0], ["Cu", "1c", 0.5, 0.5, 0]], "relaxed_in": "r²SCAN", "starting_structure": "a calculated one from the Alexandria database"}, "values": {"magnetic_order": "ferrimagnetic", "kind_of_order_is_decided_in_this_method": true, "net_moment_μB_per_formula_unit": 0.28, "magnetisation_T": 0.048, "site_moments_μB": {"Zr": -0.43, "Fe": 1.92, "Cu": -0.08}, "spin_polarisation_at_fermi_level_percent": -21, "list_of_orders": [{"order": "parallel spins on Fe", "energy_meV_per_magnetic_atom": 0}, {"order": "spins opposed in none of the Fe–Fe pairs at 3.26 Å and 1/4 at 4.56 Å", "energy_meV_per_magnetic_atom": 9.0}, {"order": "spins opposed in none of the Fe–Fe pairs at 3.26 Å and half at 4.56 Å", "energy_meV_per_magnetic_atom": 47}, {"order": "spins opposed in none of the Fe–Fe pairs at 3.26 Å and all at 4.56 Å", "energy_meV_per_magnetic_atom": 58}, {"order": "spins opposed in all of the Fe–Fe pairs at 3.26 Å and none at 4.56 Å", "energy_meV_per_magnetic_atom": 128}]}, "ground_state": {"method": "r²SCAN", "program": "dft", "energy_above_hull_meV_per_atom": 88}, "notes_on_the_results": {"notes": ["By their coarse meshes of k-points, the list's energies can be several meV off.", "The polarisation is averaged over about 0.1 eV, and is negative since it favours the minority spin.", "The sites' moments are largely cancelled by an opposed spin that is spread over the other atoms and between them.", "This is the lowest state found from 16 collinear starts. The list's distances and energies, per Fe, are from rougher runs with fewer k-points, on the structure relaxed from parallel spins. With the two compared states relaxed and with the full k-points, the best other state whose large spins aren't parallel lies 6.8 meV per Fe higher. The best other state turns over less often than the simplest orders do, as with two layers up and two down, or unevenly, as with one spin in four. Against parallel spins, the lowest of the simplest lies at +44 meV per Fe with the full k-points. The list leaves out further states, from +93 up."]}}